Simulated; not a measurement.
{"property": "formation energy and charge levels of a defect in a 2D semiconductor or insulator", "host": "monolayer MoSi₂N₄ (MoSi₂N₄ type (α₁))", "formula": "MoSi2N4", "defect": "Mo on an inner site of N", "symbol": "Mo_N(inner)", "series": ["Atoms on an inner site of N, in monolayer MoSi₂N₄, with what is put in changing", "Monolayers with Mo on the site of an anion, with the host changing"], "method": "Plane-wave PAW DFT in our DFT code, on a free-standing monolayer that repeats only in its plane, with no symmetry and no vibrations. r²SCAN+rVV10 made 83 rough relaxations in a cell of 112 sites at one k-point, from different sites, remade bonds, random moves and net spins, and from the lowest neutral shapes among 120 relaxations in the learned potential PET-MAD and in another. r²SCAN+rVV10 relaxed the lowest few at each charge in the main cell of 252 sites at Γ, and HSE06, which has no dispersion here, relaxed the lowest few of those, and each charge's shape at the next. r²SCAN+rVV10 also tried HSE06's lowest. rev-vdW-DF2 relaxed only r²SCAN+rVV10's lowest, or failing that HSE06's. Each of these three functionals has its own lattice, which is held. Forces were brought under 0.025 eV/Å. The charges from −2 to +2 were tried. The screened hybrid is a single point on HSE06's structure. It is r²SCAN with a share of exact exchange that follows the sheet's calculated screening, from 10% at short range to 100% at long range. Spin–orbit coupling is only in the values that name it, which are single points with any moment along the normal. Each listed charge's lowest state in the main cell was tested by our DFT code's search for lower electronic states. A charged cell is corrected to a lone defect by our own form of the dielectric-slab correction (after Komsa and others, Phys. Rev. X 4, 031044), with r²SCAN+rVV10's static polarisabilities and the far atoms' potentials.", "lab_check_and_known_error": "This kind missed its lab check for levels, sites and ionisation energies, and passed it for the type of doping. The levels were measured by tunnelling in Mo and W dichalcogenides on substrates, while these sheets are free, and are themselves uncertain by 0.1 to 0.35 eV. With spin–orbit shifts added, HSE06's one-electron levels missed 21 measured depths by 0.30 eV on average (14% of the gap, against a mark of 10%), mostly by being shallower, and ordered 87% of clearly different pairs rightly. Its charge transition levels missed 12 by 0.29 eV (15%), the screened hybrid's by 0.27 (14%), and both ordered only 55% rightly. HSE06 had the measured type of doping in 24 of 26 cases, and the site, shape or spin in 10 of 14, some of them measured on thicker crystals, and two hosts' ionisation energies missed by 3% on average. Before doubtful measurements were set aside those were 25 of 29, 10 of 15 and, for three hosts, 6%. No formation energy was checked against a measurement. In r²SCAN+rVV10, and mostly in Mo and W dichalcogenides, a cell about twice as large moved formation energies and levels by 0.02 eV on average (under 1% of the mean energy or gap), though a shallow carrier's can move by 0.2. In that functional VASP repeated 49 formation energies to 0.02 eV on average (0.7% of their mean size), and 99 levels to under 0.01 eV (0.3% of the gap). In 59 cases from across this kind, a search with three times the starts found an HSE06 state that was over 0.1 eV lower (4% of a typical gap) at 10 of 195 charges, by up to 0.85 eV, though at none in a Mo or W dichalcogenide.", "definitions": "A defect counts as named while its guests stay near their sites and no other atom leaves its own by most of a bond. Other defects of the same atoms, such as swaps, weren't searched in full. Charge transition levels are thermodynamic, between the lowest shapes and spins found at each charge, and include the weakly screened energy of charging a sheet in vacuum. Of the band gaps, only the screened hybrid's and G₀W₀'s have that energy too, so a level just beyond another method's edge (a negative depth) can be inside a free sheet's gap. The screened hybrid's depths can be a few tenths of an eV too large, as its gap is mostly wider than G₀W₀'s and lacks spin–orbit coupling. A substrate or a dielectric would narrow the gap, and make donors and acceptors shallower. A carrier spreads over the cell if its mean weight on the outer half of the atoms is over 60% of that on all. A charge that is only such a carrier isn't counted, and a method that doesn't hold a charge has no value for its levels. A defect that is positive at mid-gap acts as a donor, and one that is negative as an acceptor, while a neutral one may still be a deep trap. There two charges are given where a level lies within 0.1 eV, and a neutral defect's spread carrier counts as given up. The screening length is 2π times the in-plane polarisability. One-electron levels are Kohn–Sham eigenvalues above that method's valence band, aligned by the far atoms with no charge correction. They're among the ten bands on either side of the last filled one, less those that spread over the cell. Without spin or spin–orbit coupling each holds two electrons. HSE06's solid reservoirs have r²SCAN+rVV10's cells, which are scaled to its own minimum unless they hold layers, chains or molecules. In a limit that is rich in one of the host's elements, the monolayer sets the other's, and no further compound is considered. A method in which the monolayer is unstable against its elements has no such limits. Heights count from the bent sheet, and nearest atoms are in Å from the defect's middle, with z along the normal. Moments are Hirshfeld's. A small v is a vacancy.", "notes": ["At the charge +2, r²SCAN+rVV10 didn't hold a further hole at the defect."], "host_values": {"lattice_constants_Å": {"HSE06": [2.883], "r²SCAN+rVV10": [2.89], "rev-vdW-DF2": [2.903]}, "bonds_in_HSE06_Å": {"Si–N": [1.73, 1.74], "Mo–N": [2.07]}, "band_gap_eV": {"HSE06": 2.28, "screened hybrid": 2.85, "r²SCAN+rVV10": 1.9, "rev-vdW-DF2": 1.77, "r²SCAN+rVV10 with spin–orbit coupling": 1.9, "G₀W₀ from r²SCAN, on HSE06's structure": 2.65}, "valence_band_from_the_vacuum_eV": {"HSE06": -5.79, "screened hybrid": -6.03, "r²SCAN+rVV10": -5.47, "rev-vdW-DF2": -5.58, "r²SCAN+rVV10 with spin–orbit coupling": -5.47}, "static_screening_length_in_r²SCAN+rVV10_Å": 49.4, "formation_energy_eV_per_formula_unit": {"HSE06": -7.01, "r²SCAN+rVV10": -7.9, "rev-vdW-DF2": -7.17}}, "formation_energy_when_neutral_eV": {"from bcc Mo and N₂ gas": {"HSE06": 6.98, "r²SCAN+rVV10": 7.45, "rev-vdW-DF2": 6.9}}, "charge_with_the_Fermi_level_at_mid_gap": {"HSE06": "0", "screened hybrid": "0", "r²SCAN+rVV10": "0", "rev-vdW-DF2": "0"}, "charges_stable_within_the_gap": {"HSE06": [1, 0, -1], "screened hybrid": [1, 0, -1]}, "charge_transition_levels": [{"transition": "(+1/0)", "from_the_vacuum_eV": {"HSE06": -5.57, "screened hybrid": -5.54, "r²SCAN+rVV10": -5.44, "rev-vdW-DF2": -5.51, "r²SCAN+rVV10 with spin–orbit coupling": -5.44}, "above_the_valence_band_eV": {"HSE06": 0.22, "screened hybrid": 0.49, "r²SCAN+rVV10": 0.03, "rev-vdW-DF2": 0.07, "r²SCAN+rVV10 with spin–orbit coupling": 0.03}, "below_the_conduction_band_eV": {"HSE06": 2.06, "screened hybrid": 2.36, "r²SCAN+rVV10": 1.88, "rev-vdW-DF2": 1.69, "r²SCAN+rVV10 with spin–orbit coupling": 1.87}}, {"transition": "(0/-1)", "from_the_vacuum_eV": {"HSE06": -3.87, "screened hybrid": -3.79, "r²SCAN+rVV10": -3.81, "rev-vdW-DF2": -4.18, "r²SCAN+rVV10 with spin–orbit coupling": -3.82}, "above_the_valence_band_eV": {"HSE06": 1.92, "screened hybrid": 2.24, "r²SCAN+rVV10": 1.66, "rev-vdW-DF2": 1.4, "r²SCAN+rVV10 with spin–orbit coupling": 1.66}, "below_the_conduction_band_eV": {"HSE06": 0.36, "screened hybrid": 0.61, "r²SCAN+rVV10": 0.25, "rev-vdW-DF2": 0.36, "r²SCAN+rVV10 with spin–orbit coupling": 0.24}}, {"transition": "(-1/-2)", "from_the_vacuum_eV": {"HSE06": -3.02, "screened hybrid": -3.02, "r²SCAN+rVV10": -2.89, "rev-vdW-DF2": -2.74, "r²SCAN+rVV10 with spin–orbit coupling": -2.89}, "above_the_valence_band_eV": {"HSE06": 2.77, "screened hybrid": 3.01, "r²SCAN+rVV10": 2.58, "rev-vdW-DF2": 2.84, "r²SCAN+rVV10 with spin–orbit coupling": 2.58}, "below_the_conduction_band_eV": {"HSE06": -0.49, "screened hybrid": -0.16, "r²SCAN+rVV10": -0.68, "rev-vdW-DF2": -1.07, "r²SCAN+rVV10 with spin–orbit coupling": -0.68}}], "agreement_of_the_methods": "HSE06, r²SCAN+rVV10 and rev-vdW-DF2 agree on the sign of the formation energy from the elements, and span 0.55 eV, or 7% of the largest. HSE06, screened hybrid, r²SCAN+rVV10 and rev-vdW-DF2 agree on its charge at mid-gap. From the vacuum, the 4 functionals' (+1/0) levels span 0.13 eV, or 6% of HSE06's gap. From the vacuum, the 4 functionals' (0/-1) levels span 0.39 eV, or 17% of HSE06's gap. From the vacuum, the 4 functionals' (-1/-2) levels span 0.28 eV, or 12% of HSE06's gap.", "states": [{"charge": 1, "method": "HSE06", "net_spin_μB": 0, "structure": "One Si lies 1.65 Å outwards and 0.06 Å sideways from a site of Si, with 3 N at 1.97 (×2) and 1.99 Å and 1 Mo at 2.82 Å. One Mo lies 0.63 Å outwards and 0.60 Å sideways from a site of N, with 5 N at 2.19, 2.26 (×2) and 2.37 (×2) Å, 4 Mo at 2.47 (×2), 2.94 and 3.24 Å and 5 Si at 2.73 (×2), 2.82 and 3.12 (×2) Å. From it, that site's other neighbours are 1 N at 3.20 Å. Those two sites are 1.74 Å apart, one above the other.", "Bader_charges_e": ["Si +1.62", "Mo +1.01"], "one_electron_levels_in_the_gap_eV": {"HSE06": ["1.23: empty, 71% on Mo, 22% on N, 7% on Si", "2.19: empty, 75% on Mo, 23% on N", "2.26: empty, 73% on Mo, 24% on N"], "r²SCAN+rVV10 with spin–orbit coupling": ["0.63 (×2): empty", "1.56 (×2): empty"]}, "charge_correction_eV": 1.12, "nearest_atoms": ["Si 0.21 0.12 4.59", "Mo -0.37 -0.21 1.85", "N 1.44 -0.72 3.31", "N 0.09 1.60 3.31", "N -1.34 -0.78 3.73", "Mo 1.58 0.91 -0.04", "Mo 0.22 -1.61 -0.10", "Mo -1.28 1.00 -0.10", "N -2.55 0.08 1.35", "N -1.21 -2.25 1.35", "N 0.16 0.09 -1.29", "Si -2.76 0.09 3.13", "Si -1.30 -2.43 3.13", "Si 2.96 0.08 2.89", "Si 1.55 2.53 2.89", "N 3.01 0.08 1.18", "N 1.57 2.57 1.18", "Si -1.31 2.57 2.92", "Si 1.57 -2.42 2.92", "N -1.29 2.63 1.18", "N 1.63 -2.43 1.18"], "next_states_found": [{"higher_by_eV": {"HSE06": 0.11}, "net_spin_μB": 2, "structure": "One Si lies 1.70 Å outwards and 0.07 Å sideways from a site of Si, with 3 N at 1.98 (×2) and 2.02 Å and 1 Mo at 2.70 Å. One Mo lies 0.80 Å outwards and 0.54 Å sideways from a site of N, with 5 N at 2.13, 2.27 (×2) and 2.33 (×2) Å, 4 Mo at 2.59 (×2), 3.02 and 3.39 Å and 5 Si at 2.69 (×3) and 3.06 (×2) Å. From it, that site's other neighbours are 1 N at 3.36 Å. Those two sites are 1.74 Å apart, one above the other."}]}, {"charge": 0, "method": "HSE06", "net_spin_μB": 1, "structure": "One Si lies 1.67 Å outwards and 0.07 Å sideways from a site of Si, with 3 N at 1.97 (×2) and 1.99 Å and 1 Mo at 2.74 Å. One Mo lies 0.73 Å outwards and 0.53 Å sideways from a site of N, with 5 N at 2.19 and 2.33 (×4) Å, 4 Mo at 2.54 (×2), 2.94 and 3.37 Å and 5 Si at 2.71 (×2), 2.74 and 3.07 (×2) Å. From it, that site's other neighbours are 1 N at 3.29 Å. Those two sites are 1.74 Å apart, one above the other.", "largest_moments_μB": ["Mo 0.83", "Mo -0.06"], "Bader_charges_e": ["Si +1.59", "Mo +0.96"], "one_electron_levels_in_the_gap_eV": {"HSE06": ["0.09: up, filled, 61% on Mo, 26% on N, 12% on Si", "0.11: down, filled, 64% on Mo, 28% on N, 8% on Si", "2.17: down, empty, 65% on Mo, 25% on N, 10% on Si"], "r²SCAN+rVV10 with spin–orbit coupling": ["0.14: filled", "0.22: filled", "1.53: empty", "1.73: empty", "1.88 (×2): empty"]}, "nearest_atoms": ["Si 0.19 0.11 4.62", "Mo -0.33 -0.19 1.95", "N 1.45 -0.74 3.37", "N 0.09 1.62 3.37", "N -1.37 -0.79 3.77", "Mo 1.56 0.90 -0.03", "Mo 0.17 -1.60 -0.10", "Mo -1.30 0.94 -0.10", "N -2.56 0.07 1.33", "N -1.22 -2.25 1.33", "N 0.14 0.08 -1.29", "Si -2.76 0.08 3.11", "Si -1.31 -2.43 3.11", "Si 2.95 0.07 2.91", "Si 1.53 2.52 2.91", "N 3.00 0.06 1.19", "N 1.55 2.56 1.19", "Si -1.32 2.55 2.92", "Si 1.54 -2.42 2.92", "N -1.30 2.58 1.19", "N 1.59 -2.42 1.19"]}, {"charge": -1, "method": "HSE06", "net_spin_μB": 0, "structure": "One Si lies 1.65 Å outwards and 0.10 Å sideways from a site of Si, with 3 N at 1.94 (×2) and 2.02 Å and 1 Mo at 2.66 Å. One Mo lies 0.79 Å outwards and 0.52 Å sideways from a site of N, with 5 N at 2.16, 2.36 (×2) and 2.39 (×2) Å, 3 Mo at 2.58 (×2) and 2.97 Å and 5 Si at 2.66 (×3) and 3.01 (×2) Å. From it, that site's other neighbours are 1 N at 3.34 Å. Those two sites are 1.74 Å apart, one above the other.", "Bader_charges_e": ["Si +1.57", "Mo +0.76"], "one_electron_levels_in_the_gap_eV": {"HSE06": ["0.42: filled, 64% on Mo, 27% on N, 10% on Si", "0.96: filled, 67% on Mo, 23% on N, 10% on Si"], "r²SCAN+rVV10 with spin–orbit coupling": ["0.43 (×2): filled", "1.10 (×2): filled"]}, "charge_correction_eV": 1.14, "nearest_atoms": ["Si 0.21 0.12 4.62", "Mo -0.33 -0.19 2.03", "N 1.48 -0.74 3.43", "N 0.10 1.65 3.43", "N -1.39 -0.80 3.80", "Mo 1.55 0.89 0.00", "Mo 0.14 -1.60 -0.08", "Mo -1.32 0.92 -0.08", "N -2.59 0.05 1.32", "N -1.25 -2.27 1.32", "N 0.13 0.07 -1.27", "Si -1.31 -2.42 3.09", "Si -2.75 0.08 3.09", "Si 2.94 0.06 2.93", "Si 1.52 2.52 2.93", "Si -1.32 2.51 2.92", "Si 1.51 -2.40 2.92", "N 2.99 0.05 1.21", "N 1.54 2.56 1.21", "N -1.32 2.57 1.19", "N 1.57 -2.43 1.19"], "next_states_found": [{"higher_by_eV": {"HSE06": 0.13}, "net_spin_μB": 2, "structure": "One Si lies 1.67 Å outwards and 0.06 Å sideways from a site of Si, with 3 N at 1.96 (×2) and 1.99 Å and 1 Mo at 2.71 Å. One Mo lies 0.73 Å outwards and 0.36 Å sideways from a site of N, with 4 N at 2.22, 2.33, 2.35 and 2.45 Å, 3 Mo at 2.50, 2.63 and 2.81 Å and 5 Si at 2.71, 2.74, 2.86, 2.94 and 3.14 Å. From it, that site's other neighbours are 1 N at 3.25 Å. Those two sites are 1.74 Å apart, one above the other."}]}, {"charge": -2, "method": "HSE06", "net_spin_μB": 3, "structure": "One Si lies 1.65 Å outwards from a site of Si, with 3 N at 1.98 Å and 1 Mo at 2.64 Å. One Mo lies 0.75 Å outwards from a site of N, with 3 N at 2.30 Å, 3 Mo at 2.64 Å and 7 Si at 2.64 and 3.03 (×6) Å. From it, that site's other neighbours are 1 N at 3.22 Å. Those two sites are 1.74 Å apart, one above the other.", "largest_moments_μB": ["Mo 2.28", "N 0.06", "N 0.06", "N 0.06", "Si 0.06", "Mo -0.06", "Mo -0.05"], "Bader_charges_e": ["Si +1.54", "Mo +0.79"], "one_electron_levels_in_the_gap_eV": {"HSE06": ["0.31 (×2): up, filled, 76% on Mo, 20% on N", "0.66 (×2): up, filled, 70% on Mo, 27% on N", "0.90: up, filled, 61% on Mo, 27% on N, 12% on Si", "0.84 (×2): down, filled, 73% on Mo, 24% on N"], "r²SCAN+rVV10 with spin–orbit coupling": ["0.46 (×2): filled", "0.72: filled", "0.80: filled", "0.86: filled", "0.89: filled", "1.00: filled"]}, "charge_correction_eV": 4.51, "nearest_atoms": ["Si 0.00 0.00 4.62", "Mo 0.00 0.00 1.99", "N 1.45 -0.84 3.56", "N 0.00 1.67 3.57", "N -1.45 -0.84 3.57", "Mo 1.46 0.85 -0.04", "Mo 0.00 -1.69 -0.04", "Mo -1.46 0.85 -0.04", "N 0.00 0.00 -1.24", "Si -1.43 2.48 2.97", "Si 1.43 -2.48 2.97", "Si -2.86 0.00 2.97", "Si -1.43 -2.48 2.97", "Si 2.86 0.00 2.97", "Si 1.43 2.48 2.97", "N -1.43 2.50 1.24", "N 1.45 -2.49 1.24", "N -2.88 -0.01 1.24", "N -1.45 -2.49 1.24", "N 2.88 -0.01 1.24", "N 1.43 2.50 1.24"]}], "lowest_neutral_shapes_of_the_search": [{"method": "r²SCAN+rVV10, roughly, in the small cell", "above_the_lowest_eV": 0.0, "net_spin_μB": 1, "structure": "One Si lies 1.67 Å outwards and 0.05 Å sideways from a site of Si, with 3 N at 1.97 (×2) and 2.01 Å and 1 Mo at 2.75 Å. One Mo lies 0.72 Å outwards and 0.54 Å sideways from a site of N, with 5 N at 2.20 and 2.34 (×4) Å, 4 Mo at 2.54 (×2), 2.95 and 3.38 Å and 5 Si at 2.73 (×2), 2.75 and 3.08 (×2) Å. From it, that site's other neighbours are 1 N at 3.30 Å. Those two sites are 1.74 Å apart, one above the other."}, {"method": "r²SCAN+rVV10, roughly, in the small cell", "above_the_lowest_eV": 0.68, "net_spin_μB": 1, "structure": "One Si lies 1.68 Å outwards and 0.08 Å sideways from a site of Si, with 3 N at 1.93 and 2.00 (×2) Å and 1 Mo at 2.79 Å. One Mo lies 0.69 Å outwards and 0.50 Å sideways from a site of N, with 5 N at 2.25 (×2), 2.38, 2.44 and 2.50 Å, 3 Mo at 2.41, 2.75 and 2.78 Å and 5 Si at 2.71, 2.73, 2.79, 3.09 and 3.14 Å. From it, that site's other neighbours are 1 N at 3.26 Å. Those two sites are 1.74 Å apart, one above the other."}, {"method": "r²SCAN+rVV10, roughly, in the small cell", "above_the_lowest_eV": 0.81, "net_spin_μB": 3, "structure": "One Si lies 1.71 Å outwards from a site of Si, with 3 N at 1.97, 2.00 and 2.02 Å and 1 Mo at 2.69 Å. One Mo lies 0.79 Å outwards and 0.35 Å sideways from a site of N, with 4 N at 2.20, 2.25, 2.33 and 2.50 Å, 3 Mo at 2.52, 2.74 and 2.84 Å and 5 Si at 2.69, 2.76, 2.87, 2.95 and 3.15 Å. From it, that site's other neighbours are 1 N at 3.34 Å. Those two sites are 1.74 Å apart, one above the other."}], "run_times": ["r²SCAN+rVV10 single point in our DFT code (112 atoms): 21 s on 4 vCPUs (AMD EPYC).", "r²SCAN+rVV10 rough relaxations of the search, up to eight in turn, in our DFT code, 18 runs (112 atoms): 45 to 2,734 s each on 4 vCPUs (AMD EPYC, Intel Xeon).", "relaxations with a learned potential, and not DFT (112 atoms): 9 s on one shared H100.", "relaxations with the learned potential PET-MAD, and not DFT (112 atoms): 188 s on 16 vCPUs (Intel Xeon).", "r²SCAN+rVV10 single point in our DFT code, 6 runs (252 atoms): 46 to 451 s each on 16 vCPUs (AMD EPYC, Intel Xeon).", "r²SCAN+rVV10 relaxation in our DFT code, 11 runs (252 atoms): 83 to 714 s each on 16 vCPUs (AMD EPYC, Intel Xeon).", "HSE06 single point in our DFT code (252 atoms): 15 s on one H200.", "HSE06 relaxation in our DFT code, 5 runs (252 atoms): 14 to 27 s each on one H200.", "HSE06 relaxation in our DFT code (252 atoms): 720 s on 16 vCPUs (AMD EPYC).", "HSE06 relaxation in our DFT code, 2 runs (252 atoms): 40 to 45 s each on one H100.", "HSE06 search for a lower electronic state in our DFT code, 3 runs (252 atoms): 51 to 69 s each on one H200.", "r²SCAN+rVV10 search for a lower electronic state in our DFT code, 4 runs (252 atoms): 399 to 875 s each on 16 vCPUs (Intel Xeon).", "screened hybrid single point in our DFT code (252 atoms): 31 s on one H200.", "screened hybrid single point with a search for a lower electronic state in our DFT code, 3 runs (252 atoms): 59 to 150 s each on one H200.", "rev-vdW-DF2 single point in our DFT code (252 atoms): 52 s on 16 vCPUs (AMD EPYC).", "rev-vdW-DF2 relaxation with a search for a lower electronic state in our DFT code, 4 runs (252 atoms): 134 to 322 s each on 16 vCPUs (AMD EPYC, Intel Xeon).", "r²SCAN+rVV10 spin–orbit single point in our DFT code (252 atoms): 25 s on one H200.", "r²SCAN+rVV10 spin–orbit single point with a search for a lower electronic state in our DFT code, 3 runs (252 atoms): 23 to 42 s each on one H200.", "HSE06 search for a lower electronic state in our DFT code (252 atoms): 63 s on one H100.", "screened hybrid single point with a search for a lower electronic state in our DFT code (252 atoms): 155 s on one H100.", "r²SCAN+rVV10 spin–orbit single point with a search for a lower electronic state in our DFT code (252 atoms): 50 s on one H100."]}